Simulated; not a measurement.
{"formula": "Ba2LaAg5O6", "space_group": "C2/m", "property": "band gap", "method": {"name": "HSE06, without phonons or spin–orbit coupling, but for the values that name the coupling", "program": "dft", "known_error": "In our tests on 80 compounds of Cu or Ag, HSE06 missed the measured gap by 0.35 eV on average, and was usually too narrow."}, "notes": ["HSE06's band edges were sought on its k-mesh, at points where the ground state's bands lie at or near their edges, and where its own levels pointed to a narrower gap. So a place that symmetry doesn't fix is usually taken from those bands, and is only rough.", "Coordinates of k are in the reciprocal axes of the conventional cell."], "values": {"band_gap_eV": 2.04, "gap_type": "indirect", "valence_top_at": "near k = (1, 0.08, −0.5)", "conduction_bottom_at": "Γ", "least_direct_gap_eV": 2.42, "least_direct_gap_at": "zone-boundary point k = (1, 0, −0.5)", "band_gap_with_spin_orbit_eV": 2.03}, "structure": {"cell": {"a": 12.708, "b": 3.675, "c": 10.502, "beta": 103.43}, "sites": [["Ag", "2a", 0, 0, 0], ["Ag", "4i", 0.0208, 0, 0.7547], ["Ag", "4i", 0.3405, 0, 0.0597], ["Ba", "4i", 0.276, 0, 0.6986], ["La", "2d", 0, 0.5, 0.5], ["O", "4i", 0.1105, 0, 0.4394], ["O", "4i", 0.1548, 0, 0.1088], ["O", "4i", 0.3756, 0, 0.2887]], "relaxed_in": "r²SCAN", "starting_structure": "a calculated one from the Open Quantum Materials Database"}, "ground_state": {"method": "r²SCAN", "program": "dft", "energy_above_hull_meV_per_atom": 91, "band_gap_eV": 1.23, "magnetic_order": "none"}, "notes_on_the_results": {"notes": ["The gap with spin–orbit coupling is HSE06's, less the 0.01 eV that the coupling takes from the gap in r²SCAN on this structure."]}, "run_times": {"this_property": ["HSE06 single point with band energies (14 atoms, 96 k-points, bands at 5 k-points): 44 s on 16 vCPUs (AMD EPYC).", "r²SCAN+SOC single point with band energies (14 atoms, 48 k-points, with a search for the band edges over many further k-points): 24 s on 16 vCPUs (AMD EPYC).", "Together these used 18 vCPU-minutes.", "Of these, the runs added for a study of the band edges with spin–orbit coupling (methods run: r²SCAN+SOC) used 6.4 vCPU-minutes.", "A calculation may also rest on runs that weren't added for it."]}}